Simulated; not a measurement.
{"formula": "Gd2HfO5", "space_group": "Pnma", "property": "band gap", "method": {"name": "HSE06, without phonons or spin–orbit coupling, but for the values that name the coupling", "program": "dft"}, "notes": ["HSE06's band edges were sought on its k-mesh, at points where the ground state's bands lie at or near their edges, and where its own levels pointed to a narrower gap. So a place that symmetry doesn't fix is usually taken from those bands, and is only rough.", "That is with the moments along c, and is only an estimate, since a magnet's band edges may be other states in the two methods.", "Coordinates of k are in the reciprocal axes of the conventional cell.", "The remaining notes are on the crystal's structure and ground state.", "r²SCAN can choose the wrong magnetic order, or give one to a crystal that really has none."], "caution": "The crystal's structure or ground state is in some doubt; see the notes after the results.", "values": {"band_gap_eV": 5.43, "gap_type": "indirect", "valence_top_at": "near k = (0, 0.39, 0)", "conduction_bottom_at": "Γ", "least_direct_gap_eV": 5.47, "least_direct_gap_at": "Γ", "band_gap_with_spin_orbit_eV": 5.41}, "structure": {"cell": {"a": 10.725, "b": 3.777, "c": 11.619}, "sites": [["Gd", "4c", 0.1239, 0.25, 0.2257], ["Gd", "4c", 0.131, 0.25, 0.5606], ["Hf", "4c", 0.1657, 0.25, 0.8884], ["O", "4c", 0.2325, 0.25, 0.0522], ["O", "4c", 0.2472, 0.25, 0.7331], ["O", "4c", 0.2635, 0.25, 0.3905], ["O", "4c", 0.4902, 0.25, 0.6509], ["O", "4c", 0.4988, 0.25, 0.1049]], "relaxed_in": "r²SCAN", "starting_structure": "a calculated one from the Alexandria database"}, "ground_state": {"method": "r²SCAN", "program": "dft", "energy_above_hull_meV_per_atom": 49, "band_gap_eV": 4.34, "band_gap_with_spin_orbit_eV": 4.32, "magnetic_order": "antiferromagnetic", "kind_of_order_is_decided_in_this_method": false}, "notes_on_the_results": {"notes": ["The gap with spin–orbit coupling is HSE06's, less the 0.02 eV that the coupling takes from the gap in r²SCAN on this structure.", "The remaining notes are on the crystal's structure and ground state.", "The magnetic order is undecided, since the lowest states are too close to rank with confidence."], "on_the_method": {"known_error": "In our tests on crystals other than halides to which it gave 4 to 6 eV, HSE06 missed 14 measured band gaps by 0.4 eV on average, nearly always too narrow, and 28 edges of absorption by as much, either way."}}, "run_times": {"this_property": ["HSE06 single point with band energies (32 atoms, 12 k-points, bands at 5 k-points, spin-polarised): 3.1 min on 16 vCPUs (AMD EPYC)."]}}